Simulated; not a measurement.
{"formula": "BaSr2O3", "space_group": "Immm", "property": "point defect", "of": {"defect": "interstitial H"}, "method": {"name": "DD-RSH-CAM supercell at one k-point, with the atoms held where r²SCAN left them after a search in PBEsol, and corrected for its size", "program": "VASP 6.6.1, with our DFT code for the band gap and the permittivities, and pydefect 0.10.1 for the correction", "known_error": "Hydrogen's levels were 0.13 eV from measured ones on average in eight semiconductors, though in wide gaps it came out deep where a shallow state is also seen."}, "notes": ["Charges from +1 to −1 were calculated, in a supercell of 54 atoms whose images lie 11.2 Å apart. There, at one mean-value k-point, away from Γ, VASP relaxed twelve defect structures with PBEsol, and then, with r²SCAN, the best at each charge that the defect held. A relaxation stops, often at its first step in the second functional, once it is predicted to gain under 4 meV more in the first or 8 meV in the second, and that gain is counted. One that runs out of steps may have up to 50 meV left. The size correction (after Kumagai and Oba) uses a static permittivity of 24 to 33 by axis.", "VASP then ran DD-RSH-CAM on four of the defect's structures and on the perfect cell, with the atoms held. Those are the states that were stable in r²SCAN or might become so, and the hybrid hasn't tested any other charge. The valence-band top is the perfect cell's highest level, moved by r²SCAN's step from its k-point to the true top, and the gap of 5.4 eV is DD-RSH-CAM's by our DFT code. DD-RSH-CAM's share of exact exchange falls from 100% at short range to 27% at long range, which is the inverse of the crystal's electronic permittivity, and is half way between at 0.3 Å.", "Only its likeliest places were calculated, so a lower one may have been missed. Only the nearest neighbours are listed, so longer bonds may be left out.", "In our tests on nine oxides of Zn, Cd or main-group metals, DD-RSH-CAM's gap was always wider than the measured one, by 0.7 eV on average. So this gap may be too wide, and levels may lie nearer one edge or both than is given.", "The remaining notes are on the crystal's structure and ground state.", "The gap in r²SCAN is typically 20 to 30% too narrow, by our tests."], "caution": "Some of these results are doubtful; see the notes after them.", "values": {"host_band_gap_eV": 5.39, "stable_charges": [1, -1], "transition_levels": [{"charges": "+1/-1", "above_valence_band_eV": 3.98, "below_conduction_band_eV": 1.41}]}, "structure": {"cell": {"a": 3.726, "b": 5.301, "c": 11.267}, "sites": [["Ba", "2a", 0, 0, 0], ["Sr", "4i", 0, 0, 0.3316], ["O", "2d", 0.5, 0, 0.5], ["O", "4j", 0.5, 0, 0.1783]], "relaxed_in": "r²SCAN", "starting_structure": "a calculated one from the Alexandria database"}, "ground_state": {"method": "r²SCAN", "program": "our DFT code", "energy_above_hull_meV_per_atom": 25, "magnetic_order": "none"}, "notes_on_the_results": {"notes": ["As the Fermi level rises through the gap, the defect's charge goes from +1 to −1. (+1/−1) lies 3.98 eV above the valence-band top and 1.41 eV below the conduction-band bottom. It takes more than one electron at once (negative U), and there the charge 0 lies 1.39 eV higher.", "Counting from the valence-band top, the study from r²SCAN's energies, in HSE06's gap of 3.9 eV, has (+1/−1) at 2.80 eV. That puts (+1/−1) 1.13 eV below HSE06's conduction-band bottom.", "At a charge of +1, it has 1 O at 0.95 Å. At a charge of −1, it has 2 Sr at 2.23 Å, 2 Ba at 2.32 Å and 4 O at 2.52 to 2.65 Å.", "Another form of this crystal is 4 meV per atom lower, so this one may be unstable to a distortion that this supercell can't hold."]}, "run_times": {"this_property": ["Our DFT code, r²SCAN DFPT permittivity and Born charges with their ground state (6 atoms, 135 k-points, further k-points of its own for the field's response): 23 s on 4 vCPUs (AMD EPYC).", "Our DFT code, RPA@r²SCAN dielectric matrix at one q-point with its ground state (6 atoms, 9 k-points, 999 empty bands, 150 eV screening cutoff): 11 s on 16 vCPUs (Intel Xeon).", "Our DFT code, DD-RSH-CAM single point (6 atoms, 72 k-points): 28 s on 16 vCPUs (Intel Xeon).", "Our DFT code, DD-RSH-CAM's screened stand-in single point with band energies (6 atoms, 72 k-points, bands at 1 k-point): 43 s on 16 vCPUs (Intel Xeon).", "Our DFT code, r²SCAN single point (6 atoms, 72 k-points): 7 s on 4 vCPUs (AMD EPYC).", "Our DFT code, HSE06 single point with band energies (6 atoms, 72 k-points, bands at 1 k-point): 9 s on 16 vCPUs (AMD EPYC).", "Our DFT code, r²SCAN single point with band energies (6 atoms, 243 k-points, bands at 4 k-points): 8 s on 4 vCPUs (AMD EPYC).", "Our DFT code, r²SCAN DFPT Γ-point phonons, permittivity and Born charges with their ground state (6 atoms, 135 k-points, further k-points of its own for the field's response): 19 s on 16 vCPUs (AMD EPYC).", "pydefect, finite-size charge corrections, 20 runs: 1 to 4 s each on 4 vCPUs, summing to 54 s.", "Its runs, timed or not, include those on the perfect crystal, and the semilocal search for the defect's structures."]}}